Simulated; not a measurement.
{"formula": "Zr5SnP2", "space_group": "I4/mcm", "property": "electric field gradients and quadrupole couplings", "method": {"name": "r²SCAN", "program": "dft", "known_error": "In our tests on 74 crystals, 83 quadrupole couplings of various elements lay typically 10% from the measured ones, and within 25% four times in five, though small ones can be far off."}, "notes": ["The gradients are for atoms at rest. Vzz is the tensor's principal value of largest size. A coupling is the size of eQVzz/h, for the isotope's tabulated quadrupole moment Q (Stone, IAEA, INDC(NDS)-0833, 2021). A site's number counts its element's sites in the structure's order.", "Spin–orbit coupling is left out, which can move the gradients at and beside Sn. In our tests it moved some heavy elements' by next to nothing, and Bi's in Bi₂Se₃ by over half."], "caution": "Some of these results are doubtful; see the notes after them.", "structure": {"cell": {"a": 7.062, "c": 12.641}, "sites": [["Zr", "4c", 0, 0, 0], ["Zr", "16l", 0.1575, 0.6575, 0.1384], ["Sn", "4a", 0, 0, 0.25], ["P", "8h", 0.3568, 0.8568, 0]], "relaxed_in": "r²SCAN", "starting_structure": "a guess, made by putting other elements into another crystal's structure, and relaxing or resizing it with learned potentials"}, "values": {"sites": {"Zr1": {"Vzz_1e21_V_per_m2": 1.49, "asymmetry": 0.0, "Vzz_axis": "along c", "isotope": "91Zr", "quadrupole_coupling_size_MHz": 6.34, "highest_NQR_line_MHz": 1.9}, "Zr2": {"Vzz_1e21_V_per_m2": -2.56, "asymmetry": 0.43, "Vzz_axis": "at 17° to its shortest bond (to P)", "isotope": "91Zr", "quadrupole_coupling_size_MHz": 10.9, "highest_NQR_line_MHz": 3.16}, "Sn": {"Vzz_1e21_V_per_m2": 2.92, "asymmetry": 0.0}, "P": {"Vzz_1e21_V_per_m2": 2.29, "asymmetry": 0.1}}}, "ground_state": {"method": "r²SCAN", "program": "dft", "energy_above_hull_meV_per_atom": 0, "magnetic_order": "none"}, "notes_on_the_results": {"notes": ["At Sn and P, a coarser mesh of k-points may change the gradient by up to a quarter, or by 0.04 × 10²¹ V/m² where it is small."]}, "run_times": {"this_property": ["r²SCAN single point with electric field gradients (16 atoms, 600 k-points): 12 s on 16 vCPUs (AMD EPYC).", "r²SCAN single point with electric field gradients (16 atoms, 288 k-points): 27 s on 4 vCPUs (AMD EPYC).", "Together these used 5.0 vCPU-minutes."]}}